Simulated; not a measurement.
{"formula": "Y3CuGa3Ge2", "space_group": "P-62m", "property": "relaxed structure and formation energy", "method": {"name": "r²SCAN", "program": "dft", "known_error": "On alloys and other crystals with few anions or none in our tests, it missed measured formation enthalpies by 0.05 eV per atom and volumes by 1.5% on average. Its competing phases and elements may have used any of our builds. Put on one zero, their energies agreed within 0.13 meV per atom in nine of ten, but about one magnetic run in fifty ended in another state."}, "notes": ["A learned potential took the relaxation's first steps, and DFT finished it. No distortion of lower symmetry was looked for, except any that an order of spins or orbitals brings, so the crystal may be unstable against one.", "The hull is built from a list of measured and predicted phases of these elements, in the same method. Most of those were relaxed by a learned potential and then loosely by DFT, which in a few left the potential's cell as it was.", "In our tests the cohesive energies of 22 transition metals missed by 0.4 eV per atom on average, and a compound carries its elements' errors in proportion.", "The states at the Fermi level are averaged over about 0.1 eV.", "The formation energy is relative to hcp Y (ferromagnetic in r²SCAN, unlike the real metal; the moments lower that metal by about 40 meV per Y atom), fcc Cu, α-Ga and diamond Ge.", "Our list of phases has no other structure of this formula, so none was compared."], "structure": {"cell": {"a": 7.021, "c": 4.131}, "sites": [["Y", "3f", 0.3988, 0, 0], ["Cu", "1a", 0, 0, 0], ["Ga", "3g", 0.7674, 0, 0.5], ["Ge", "2d", "1/3", "2/3", 0.5]], "relaxed_in": "r²SCAN", "before_relaxation": {"source": "a calculated one from the Alexandria database", "space_group": "P-62m", "cell": {"a": 7.084, "c": 4.143}, "sites": [["Y", "3f", 0.3993, 0, 0], ["Cu", "1a", 0, 0, 0], ["Ga", "3g", 0.7655, 0, 0.5], ["Ge", "2d", "1/3", "2/3", 0.5]]}}, "values": {"formation_energy_eV_per_atom": -0.712, "energy_above_hull_meV_per_atom": 59, "cohesive_energy_eV_per_atom": 4.33, "band_gap_eV": 0.0, "states_at_fermi_level_per_eV_per_atom": 0.35, "unenhanced_sommerfeld_coefficient_mJ_per_K2_per_mol_of_atoms": 0.83, "density_g_per_cm3": 6.45, "volume_Å3_per_atom": 19.59, "magnetic_order": "none", "dimensions_of_bonding": 3, "is_polar": false, "nearest_neighbours_Å": {"Cu–Ga": 2.63, "Ga–Ge": 2.76, "Y–Cu": 2.8}, "neighbours": {"Y": "1 Cu at 2.80 Å, 4 Ge at 2.98 Å and 6 Ga (4 at 3.19 and 2 at 3.31 Å)", "Cu": "6 Ga at 2.63 Å and 3 Y at 2.80 Å", "Ga": "2 Cu at 2.63 Å, 2 Ge at 2.76 Å, 2 Ga at 2.83 Å and 6 Y (4 at 3.19 and 2 at 3.31 Å)", "Ge": "3 Ga at 2.76 Å and 6 Y at 2.98 Å"}, "shortest_distances_of_other_pairs_Å": {"Y–Y": 3.72}, "lowest_mixture_of_other_formulas": [{"formula": "YGa2", "space_group": "P6/mmm", "share_of_atoms": 0.5, "formation_energy_eV_per_atom": -0.773, "structure_is_from": "the Materials Project"}, {"formula": "Y3Cu2Ge4", "space_group": "C2/m", "share_of_atoms": 0.5, "formation_energy_eV_per_atom": -0.77, "structure_is_from": "Alexandria"}], "energy_above_that_mixture_meV_per_atom": 59}, "notes_on_the_results": {"notes": ["No lower state came from starting with parallel or opposed spins."]}, "run_times": {"relaxation_and_ground_state": ["The learned potential PET-MAD, first guess at the structure, which DFT may not use (9 atoms): 10 s on 4 vCPUs (Intel Xeon).", "r²SCAN single point, 11 runs: from 10 s (9 atoms, 225 k-points, light settings) to 30 s (18 atoms, 5×5×5 k-mesh, spin-polarised, light settings) on 4 vCPUs, summing to 3.3 min.", "r²SCAN single point, 3 runs (18 atoms, spin-polarised, light settings): from 26 s to 33 s (both of those: 180 k-points) on 16 vCPUs (AMD EPYC), summing to 86 s.", "r²SCAN relaxation (9 atoms, 243 k-points, 5 steps): 26 s on 4 vCPUs (Intel Xeon).", "r²SCAN relaxation (9 atoms, 588 k-points, 4 steps): 9 s on 16 vCPUs (AMD EPYC).", "r²SCAN single point with band energies (9 atoms, 360 k-points, bands at 134 k-points): 14 s on 16 vCPUs (AMD EPYC).", "Together these used 45 vCPU-minutes."]}}